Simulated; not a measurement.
{"formula": "NdPtSn", "space_group": "Pnma", "property": "electric field gradients and quadrupole couplings", "method": {"name": "r²SCAN", "program": "our DFT code", "known_error": "These runs use's own PAW data, which differ from the ground state's."}, "notes": ["The gradients are for atoms at rest. Vzz is the tensor's principal value of largest size.", "Spin–orbit coupling is left out, which can move the gradients at and beside Pt and Sn. In our tests it moved some heavy elements' by next to nothing, and Bi's in Bi₂Se₃ by over half.", "We haven't compared a gradient at Pt with measurement, so the known error doesn't cover it.", "In our tests on five metals of lanthanides with 4f in the core, each relaxed in both codes, our DFT code's and VASP's gradients at atoms other than the lanthanide and Pt differed by up to a quarter, and small ones and their asymmetries by more.", "The remaining notes are on the crystal's structure and ground state.", "Nd is calculated as trivalent, with its 4f electrons held in the core, so their moment and levels are left out. Its PAW file is pslibrary's, regenerated with an added f projector that was set by agreement with VASP.", "The ground state's values with spin–orbit coupling are our DFT code's without it, plus the changes that VASP finds in r²SCAN, since our DFT code can't add it with our PAW files that hold 4f electrons in the core."], "caution": "Some of these results are doubtful; see the notes after them.", "values": {"sites": {"Nd": {"Vzz_1e21_V_per_m2": null}, "Pt": {"Vzz_1e21_V_per_m2": 9.51, "asymmetry": 0.61, "Vzz_axis": "along a (towards a neighbouring Sn)"}, "Sn": {"Vzz_1e21_V_per_m2": 9.22, "asymmetry": 0.12}}}, "structure": {"cell": {"a": 7.465, "b": 4.626, "c": 8.06}, "sites": [["Nd", "4c", 0.0128, 0.25, 0.1956], ["Pt", "4c", 0.291, 0.25, 0.9095], ["Sn", "4c", 0.1767, 0.25, 0.5843]], "relaxed_in": "r²SCAN", "starting_structure": "a calculated one from the Materials Project"}, "ground_state": {"method": "r²SCAN", "program": "our DFT code", "energy_above_hull_meV_per_atom": 0, "magnetic_order_without_4f_moments": "none"}, "notes_on_the_results": {"notes": ["In 10²¹ V/m², Vzz comes out as +3.69 (asymmetry 0.19) at Nd. That isn't given as a value, since the 4f electrons are frozen as a round shell, which leaves out their own gradient.", "By Löwdin's projections in our DFT code, Pt's d orbitals hold 9.03 electrons, and dxy + dx²−y² − (dxz + dyz)/2 − dz² is −0.02, with z along the axis of Vzz. These counts move charge from anions to cations, so they compare only between sites with like neighbours, and to about 0.03 electron. A positive imbalance makes Vzz more positive, but uneven p orbitals, which aren't counted, often outweigh it.", "The gradient at Pt is what is left of large parts that cancel.", "At Sn, a coarser mesh of k-points may change the gradient by up to a quarter, or by 0.04 × 10²¹ V/m² where it is small."]}, "run_times": {"this_property": ["Our DFT code, r²SCAN single point with electric field gradients (12 atoms, 672 k-points): 3.0 min on 4 vCPUs (Intel Xeon).", "Our DFT code, r²SCAN single point with electric field gradients on a coarser k-mesh as a check (12 atoms, 320 k-points): 1.7 min on 4 vCPUs (Intel Xeon).", "Our DFT code, r²SCAN single point (12 atoms, 320 k-points): 18 s on 16 vCPUs (AMD EPYC).", "Together these used 23 vCPU-minutes."]}}